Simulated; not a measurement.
{"formula": "GdCd", "space_group": "Pm-3m", "property": "Bader charges", "method": {"name": "r²SCAN, with Bader's analysis of the density", "program": "our DFT code", "known_error": "In our tests on over 100 crystals, our DFT code's and VASP's mean charges of an element differed by 0.01 e in the median, and by about 0.3 e at most, in perchlorates, where our DFT code's match a calculation with all the electrons."}, "notes": ["A Bader charge is not an oxidation state: in a salt it's usually smaller, and in an alloy it also counts how the atoms share the space.", "Our own script averages the atoms' charges, and gives any maximum of the density on a bond between two like atoms of a non-metal or metalloid to those atoms.", "Electrons between the atoms, as in an electride, count as an atom's unless the density has a maximum there.", "The remaining notes are on the crystal's structure and ground state.", "r²SCAN can choose the wrong magnetic order in a metal."], "values": {"mean_charges_e": {"Gd": 1.19, "Cd": -1.19}, "mean_basin_volumes_Å3": {"Gd": 21.9, "Cd": 31.2}}, "structure": {"cell": {"a": 3.758}, "sites": [["Gd", "1a", 0, 0, 0], ["Cd", "1b", 0.5, 0.5, 0.5]], "relaxed_in": "r²SCAN", "starting_structure": "a calculated one from the Materials Project"}, "ground_state": {"method": "r²SCAN", "program": "our DFT code", "energy_above_hull_meV_per_atom": 0, "magnetic_order": "ferromagnetic"}, "run_times": {"this_property": ["Our DFT code, r²SCAN single point with Bader charges (2 atoms, 6,912 k-points, spin-polarised): 30 s on 4 vCPUs (AMD EPYC)."]}}